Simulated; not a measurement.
{"formula": "HfTe2S6", "space_group": "C2/m", "property": "refractive index and optical absorption", "method": {"name": "r²SCAN+rVV10 by independent particles, moved to HSE06's gap, without excitons, local fields, phonons or spin–orbit coupling", "program": "dft", "known_error": "In our tests on 54 crystals with direct gaps over 1.2 eV, it missed the refractive index measured below the gap by 3% on average, while Abbe numbers were about a quarter too high, and absorption near the edge was often only half the measured."}, "notes": ["Local fields would lower the index and the absorption most for light polarised perpendicular to its layers. In our tests on four layered semiconductors, that index less the one within the layers was 0.2 to 0.6 too high, so a large birefringence may be half the real one, and a small one many times too small or of the wrong sign. If p, d or f levels of Te form a band edge, spin–orbit coupling mixes them, which can shrink the spread between polarisations.", "The onsets share the error of HSE06's gap. In our tests on 150 semiconductors to which it gave 1 to 4 eV, HSE06 missed the measured gap by 0.3 eV on average, and was up to about 1 eV too narrow in ionic ones.", "Coordinates of k are in the reciprocal axes of the conventional cell.", "The remaining notes are on the crystal's structure and ground state.", "Without spin–orbit coupling, a narrow gap in r²SCAN+rVV10 of a compound of Sb, Te, Hg or Tl can be too wide as well as too narrow."], "caution": "Some of these results are doubtful; see the notes after them.", "structure": {"cell": {"a": 12.118, "b": 3.73, "c": 10.611, "beta": 114.05}, "sites": [["Hf", "2a", 0, 0, 0], ["Te", "4i", 0.3336, 0, 0.6697], ["S", "4i", -0.0057, 0, 0.2369], ["S", "4i", 0.3361, 0, 0.4152], ["S", "4i", 0.3402, 0, 0.9191]], "relaxed_in": "r²SCAN+rVV10", "starting_structure": "a calculated one from the Alexandria database"}, "values": {"refractive_index_at_long_wavelengths": 3.52, "electronic_permittivity": 12.4, "refractive_index_at_589_nm": 4.78, "refractive_index_at_589_nm_by_polarisation": {"at 6° from a": 3.49, "nearly perpendicular to the ab plane": 5.13, "along b": 5.5}, "birefringence_at_long_wavelengths": 0.857, "birefringence_at_589_nm": 2.012, "abbe_number": null, "onset_of_direct_absorption_at_1_per_μm_eV": 1.59, "onset_above_band_gap_eV": 0.17, "onset_of_direct_absorption_at_10_per_μm_eV": 2.0, "direct_absorption_at_589_nm_per_μm": 15, "efficiency_of_an_ideal_solar_cell_0.5_μm_thick_by_direct_absorption_percent": 26.7}, "ground_state": {"method": "r²SCAN+rVV10", "program": "dft", "energy_above_hull_meV_per_atom": 82, "magnetic_order": "none"}, "notes_on_the_results": {"notes": ["Every transition is moved up by 0.36 eV, which makes the least direct gap 1.56 eV, as in HSE06. The band gap in HSE06 is 1.42 eV, and without phonons nothing is absorbed between the two.", "The transition across r²SCAN+rVV10's least direct gap, at the zone-boundary point k = (0, 0, 0.5), is allowed: its Kane energy 2|p|²/m is 2.24 eV, as a mean over polarisations.", "Some polarisation reaches 1 per μm at 1.56 eV, and at 1.99 eV all of them do, a spread of 0.43 eV. The first polarisation lies nearly perpendicular to the ab plane and the last at 16° from a, 84° apart.", "Up to 9 eV, the mean ε₂, smoothed by 0.1 eV, has peaks of 17 at 2.7 eV and 17 at 4.0 eV.", "Light of 589 nm lies above the direct gap, so the index there is the real part of a complex one, which we haven't tested and which can change fast with the wavelength. The mean index rises by 0.0933 from 656 to 486 nm, for an Abbe number of 40.7, which doesn't count, since the crystal absorbs at or near those wavelengths.", "Sunlight (AM1.5G) offers 32.0 mA/cm² above the band gap of 1.42 eV, of which a film 500 nm thick on a mirror, with no reflection at its front, absorbs 25.9 by direct transitions. With only the radiative loss of a perfect absorber with that gap, a film's efficiency would be 26.7%.", "Spin–orbit coupling, which is left out, narrows the least direct gap by 0.15 eV, and may move the onsets by as much."]}, "run_times": {"this_property": ["HSE06 single point with band energies (9 atoms, 100 k-points, bands at 5 k-points): 23 s on 16 vCPUs (AMD EPYC).", "r²SCAN+rVV10 single point with independent-particle optics (9 atoms, 108 k-points, 93 bands, k·p interpolation between the k-points): 54 s on 4 vCPUs (AMD EPYC).", "r²SCAN+rVV10 single point with independent-particle optics (9 atoms, 108 k-points, 1 k-point for the optics, 19 empty bands): 28 s on 4 vCPUs (AMD EPYC).", "Together these used 12 vCPU-minutes."]}}